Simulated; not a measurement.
{"formula": "K2Cd2SeS2", "space_group": "C2/m", "property": "orbital make-up of the electronic states", "method": {"name": "r²SCAN+rVV10, with Löwdin's projections of the states", "program": "our DFT code", "known_error": "In our tests on 61 crystals, our DFT code and VASP agreed within 0.05 eV on a centre and 1 point on a share nine times in ten, but another choice of orbitals often changes a share by 10 to 60% of itself, and typically moves a centre by 0.1 eV, or by 0.3 for an early metal's d and 0.7 for a metal's p."}, "notes": ["Our DFT code projects the states on free atoms' orbitals, made orthogonal by Löwdin's method, and our own script averages over energy, so counts and shares are approximate.", "A shell's centre is the mean energy of the middle 80% of its filled states, over all its element's atoms, and its marks are the means around their 10% and 90% points. Its count includes its share of the bonds, so a formally empty shell has one too.", "In our tests against measurement (in arXiv:1505.05245 and arXiv:2007.11150), r²SCAN put the d states of Zn and Cd 1.6 to 3.2 eV too high.", "Energies are from the valence-band top, and states are counted down to −17 eV. A shell may have gaps between its marks, so its centre is a mean and needn't be a level. Weight in a distant band can pull a mark far out, and the centre too.", "The shares of the highest filled and the lowest empty state are means over any states that are degenerate with them. Those within 0.3 eV can differ, since a flatter band nearby can outweigh that state.", "These states are calculated without spin–orbit coupling, which would split Se 4p.", "The remaining notes are on the crystal's structure and ground state.", "The gap in r²SCAN+rVV10 is typically 20 to 30% too narrow, by our tests."], "caution": "Some of these results are doubtful; see the notes after them.", "structure": {"cell": {"a": 13.958, "b": 4.124, "c": 8.219, "beta": 122.86}, "sites": [["K", "4i", 0.4507, 0, 0.245], ["Cd", "4i", 0.201, 0, 0.3113], ["Se", "2a", 0, 0, 0], ["S", "4i", 0.1711, 0, 0.6065]], "relaxed_in": "r²SCAN+rVV10", "starting_structure": "a calculated one from the Alexandria database"}, "values": {"filled_shells": {"K 3p": {"electrons_per_atom": 6.0, "centre_eV": -13.82, "lower_mark_eV": -14.0, "upper_mark_eV": -13.6}, "Cd 4d": {"electrons_per_atom": 10.0, "centre_eV": -8.39, "lower_mark_eV": -8.7, "upper_mark_eV": -8.1}, "Se 4p": {"electrons_per_atom": 5.3, "centre_eV": -1.46, "lower_mark_eV": -3.8, "upper_mark_eV": -0.5}, "S 3p": {"electrons_per_atom": 5.2, "centre_eV": -2.41, "lower_mark_eV": -4.7, "upper_mark_eV": -1.2}}, "shares_within_0.3_eV_of_the_valence_band_top_percent": {"Se 4p": 90, "S 3p": 6, "Cd 4d": 1, "the rest": 3}, "shares_within_0.3_eV_of_the_conduction_band_bottom_percent": {"S 3p": 14, "Se 4p": 2, "the rest": 84}, "shares_of_the_highest_filled_state_percent": {"Se 4p": 90, "S 3p": 7, "Cd 4d": 1, "the rest": 2}, "shares_of_the_lowest_empty_state_percent": {"S 3p": 10, "the rest": 90}}, "ground_state": {"method": "r²SCAN+rVV10", "program": "our DFT code", "energy_above_hull_meV_per_atom": 53, "magnetic_order": "none"}, "notes_on_the_results": {"notes": ["The highest energy at which K 3p holds most of the states is −13.67 eV, and the next band begins 0.75 eV above that.", "The rest of the states lies in shells that aren't named, such as most elements' outer s, or in no orbital, as between the atoms. At the conduction-band bottom it is so large that the named shells are a poor description. Most metals' empty p shells aren't projected on, so their neighbours' counts and shares take in part of that weight."]}, "run_times": {"this_property": ["Our DFT code, r²SCAN+rVV10 single point with density of states (7 atoms, 7×7×7 k-mesh, 15×15×15 k-mesh for the density of states): 3.9 min on 16 vCPUs (Intel Xeon)."]}}